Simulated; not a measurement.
{"formula": "La2Cu5Ga3", "space_group": "Ibam", "property": "orbital make-up of the electronic states", "method": {"name": "r²SCAN, with Löwdin's projections of the states", "program": "our DFT code", "known_error": "In our tests on 61 crystals, our DFT code and VASP agreed within 0.05 eV on a centre and 1 point on a share nine times in ten, but another choice of orbitals often changes a share by 10 to 60% of itself, and typically moves a centre by 0.1 eV, or by 0.3 for an early metal's d and 0.7 for a metal's p."}, "notes": ["Our DFT code projects the states on free atoms' orbitals, made orthogonal by Löwdin's method, and our own script averages over energy, so counts and shares are approximate.", "A shell's centre is the mean energy of the middle 80% of its filled states, over all its element's atoms, and its marks are the means around their 10% and 90% points. Its count includes its share of the bonds, so a formally empty shell has one too.", "Energies are from the Fermi level, and states are counted down to −12 eV, or −17 for La 5d, Ga 4s and Ga 4p. A shell may have gaps between its marks, so its centre is a mean and needn't be a level. Weight in a distant band can pull a mark far out, and the centre too.", "Densities of states are of both spins, and are converged to about 5%, except beside narrow peaks and in dips. Those at the Fermi level are averaged over about 0.1 eV, so beside a steep edge they take in its tail.", "The rest of the states lies in shells that aren't named, such as most elements' outer s, or in no orbital, as between the atoms. Most metals' empty p shells aren't projected on, so their neighbours' counts and shares take in part of that weight.", "The d shell of La is wide enough to take in part of the neighbours' states, so its weight in the filled states and at the Fermi level can be too high.", "The f shell of La is empty in the free atom, so its count is mixed in from other states, and its weight in the filled states and at the Fermi level depends much on the projection."], "structure": {"cell": {"a": 9.714, "b": 11.992, "c": 6.187}, "sites": [["La", "8j", 0.2406, 0.1259, 0], ["Cu", "4a", 0, 0, 0.25], ["Cu", "8g", 0, 0.2618, 0.25], ["Cu", "8j", 0.1321, 0.3812, 0], ["Ga", "4b", 0.5, 0, 0.25], ["Ga", "8j", 0.1175, 0.8703, 0]], "relaxed_in": "r²SCAN", "starting_structure": "a calculated one from the Alexandria database"}, "values": {"filled_shells": {"La 5d": {"electrons_per_atom": 2.2, "centre_eV": -2.36, "lower_mark_eV": -6.5, "upper_mark_eV": -0.2}, "La 4f": {"electrons_per_atom": 0.2, "centre_eV": -1.8, "lower_mark_eV": -4.4, "upper_mark_eV": -0.2}, "Cu 3d": {"electrons_per_atom": 9.7, "centre_eV": -3.15, "lower_mark_eV": -3.9, "upper_mark_eV": -2.3}, "Ga 4s": {"electrons_per_atom": 1.3, "centre_eV": -6.42, "lower_mark_eV": -8.2, "upper_mark_eV": -1.8}, "Ga 4p": {"electrons_per_atom": 2.5, "centre_eV": -2.41, "lower_mark_eV": -5.5, "upper_mark_eV": -0.3}}, "states_at_the_fermi_level_per_eV_per_atom": 0.72, "mean_states_per_eV_per_atom_in_ranges_from_the_fermi_level": {"−1.5 to 0 eV": 0.52, "−0.3 to 0 eV": 0.69, "0 to 0.3 eV": 0.61, "0 to 1.5 eV": 0.44}, "shares_at_the_fermi_level_percent": {"Ga 4p": 38, "La 5d": 34, "Cu 3d": 11, "La 4f": 3, "Ga 4s": 2, "the rest": 12}, "states_at_the_fermi_level_per_eV_per_atom_of_its_element": {"La 5d": 1.22, "La 4f": 0.099, "Cu 3d": 0.16, "Ga 4s": 0.059, "Ga 4p": 0.91}}, "ground_state": {"method": "r²SCAN", "program": "our DFT code", "energy_above_hull_meV_per_atom": 50, "magnetic_order": "none"}, "notes_on_the_results": {"notes": ["Within 1.5 eV of the Fermi level the density of states, per eV and atom and averaged over about 0.1 eV, is highest (0.72) at the Fermi level. It stays above half of that from −1.38 to +1.03 eV. Within 1.5 eV of the Fermi level it is lowest (0.31) at +1.20 eV."]}, "run_times": {"this_property": ["Our DFT code, r²SCAN single point with density of states (20 atoms, 7×7×7 k-mesh, 13×13×13 k-mesh for the density of states): 4.1 min on 16 vCPUs (Intel Xeon)."]}}